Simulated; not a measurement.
{"material": "Si/Si₀.₇₈₁₂₅Ge₀.₂₁₈₇₅ on Si₀.₇₅Ge₀.₂₅(001)", "family": "junctions of silicon, germanium and tin", "design": {"substrate": "Si0.75Ge0.25", "face": "001", "first": "Si", "second": "Si0.78125Ge0.21875"}, "junction": "Si/Si₀.₇₈₁₂₅Ge₀.₂₁₈₇₅ on Si₀.₇₅Ge₀.₂₅(001)", "substrate": "Si0.75Ge0.25", "face": "001", "method": "VASP. Each layer is strained to the substrate's lattice and relaxed in r²SCAN+rVV10. Its band edges are HSE06's, plus the shift that spin–orbit coupling gives the valence edge in r²SCAN. A superlattice of the two, relaxed in r²SCAN, lines them up. An alloy's conduction edge is the centre of its lowest unfolded valley. Its valence edge comes from the centre of its cell's three top levels, split again by the standard three-band formula, with its parents' calculated splitting under this strain and the cell's own strength of spin–orbit coupling.", "check_against_measurements": {"summary": "Against 19 measured junctions on (001), the barrier for holes missed by 0.10 eV on average, which passed narrowly. Most were measured by only one laboratory each, 17 have pure silicon as one side, and only three differ in tin, by up to 10%. The four barriers for electrons all join silicon to alloys with at most 35% germanium, so those in germanium-rich or tin alloys are unchecked, as are junctions of germanium with its tin alloys, the (110) face and the gaps.", "properties": {"barrier for holes": {"bar": "met", "least_change_taken_as_resolved": "0.2 eV"}, "barrier for electrons": {"bar": "missed, with only four measured junctions against the six needed, though those were 0.05 eV off on average", "least_change_taken_as_resolved": "0.2 eV"}}}, "limits": "The atoms are at rest and the interfaces abrupt. Each layer is taken as coherent and uniform, whether or not it could be grown so. This method's gaps are mostly too small, by up to about 0.3 eV in cubic III–V compounds, 0.5 in cubic II–VI ones and 0.9 in ZnO, so it can close a narrow gap that is really open. Against the centre of the top levels in cells of 256 atoms, in r²SCAN without spin–orbit coupling, an alloy's valence edge was mostly within 0.04 eV, but up to 0.12 too low in alloys of very unlike anions, whose highest, partly localised level lay up to 0.18 above it. The small cell also mixes the valleys, so the conduction edge can lie 0.3 eV above the cell's lowest level, and is then uncertain by about 0.1.", "definition": "A barrier is the step in energy that a carrier meets in passing from the first layer into the second, as the mean of the superlattice's two interfaces. For electrons it is the second layer's conduction edge less the first's, and for holes the first layer's valence edge less the second's.", "barriers_eV": {"HSE06": {"electrons": 0.18, "holes": -0.09}, "HSE06 with spin–orbit coupling": {"electrons": 0.18, "holes": -0.118}}, "alignment_as_calculated": "of type II, with electrons in the first layer and holes in the second, whose edges lie 0.84 eV apart, though its smaller barrier is near enough to zero for the method's error to change the type", "first_layer": {"material": "Si", "cell": "four atoms", "unstrained_a_by_Vegards_law_A": 5.432, "mean_strain_in_plane_percent": 0.99, "strain_along_growth_axis_percent": -0.77, "mean_tensile_stress_in_plane_GPa": 1.8, "mean_bond_lengths_A": {"Si–Si": 2.362}, "band_gap_eV": {"HSE06": 0.964, "HSE06 with spin–orbit coupling": 0.961}, "HSE06_valleys_above_conduction_edge_eV": {"Δ": [0.16, 0.16, 0.0], "X": [0.31, 0.31, 0.16], "L": [1.12, 1.12, 1.12, 1.12], "Γ": [2.22]}, "r2SCAN_splitting_of_top_two_valence_bands_eV": 0.117, "structure_before_relaxing": {"cell_A": [[3.879, 0.0, 0.0], [0.0, 3.879, 0.0], [0.0, 0.0, 5.382]], "symbols": ["Si", "Si", "Si", "Si"], "positions_A": [[0.0, 0.0, 0.673], [1.94, 0.0, 2.018], [1.94, 1.94, 3.364], [0.0, 1.94, 4.709]]}, "structure_after_relaxing": {"cell_A": [[3.879, 0.0, 0.0], [0.0, 3.879, 0.0], [0.0, 0.0, 5.39]], "symbols": ["Si", "Si", "Si", "Si"], "positions_A": [[-0.0, 0.0, 0.674], [1.94, -0.0, 2.021], [1.94, 1.94, 3.369], [0.0, 1.94, 4.716]]}}, "second_layer": {"material": "Si0.78125Ge0.21875", "cell": "one special quasirandom structure of 32 atoms", "unstrained_a_by_Vegards_law_A": 5.48, "mean_strain_in_plane_percent": 0.11, "strain_along_growth_axis_percent": -0.28, "mean_tensile_stress_in_plane_GPa": 0.4, "mean_bond_lengths_A": {"Ge–Ge": 2.433, "Si–Ge": 2.391, "Si–Si": 2.358}, "band_gap_eV": {"HSE06": 1.054, "HSE06 with spin–orbit coupling": 1.023}, "HSE06_valleys_above_conduction_edge_eV": {"Δ": [0.04, 0.05, 0.0], "X": [0.14, 0.15, 0.09], "L": [0.82, 0.82, 0.82, 0.83], "Γ": [2.09]}, "splitting_of_top_two_valence_bands_from_its_parents_under_this_strain_eV": 0.01, "small_cells_own_highest_level_above_the_valence_edge_eV": 0.001, "structure_before_relaxing": {"cell_A": [[7.758, 0.0, 0.0], [0.0, 7.758, 0.0], [0.0, 0.0, 10.949]], "symbols": ["Si", "Si", "Si", "Si", "Si", "Si", "Si", "Si", "Si", "Si", "Ge", "Si", "Si", "Si", "Ge", "Si", "Si", "Si", "Si", "Si", "Si", "Si", "Si", "Ge", "Ge", "Si", "Si", "Si", "Ge", "Ge", "Ge", "Si"], "positions_A": [[0.0, 0.0, 0.684], [1.94, 0.0, 2.053], [1.94, 1.94, 3.421], [0.0, 1.94, 4.79], [0.0, 0.0, 6.159], [1.94, 0.0, 7.527], [1.94, 1.94, 8.896], [0.0, 1.94, 10.264], [0.0, 3.879, 0.684], [1.94, 3.879, 2.053], [1.94, 5.819, 3.421], [0.0, 5.819, 4.79], [0.0, 3.879, 6.159], [1.94, 3.879, 7.527], [1.94, 5.819, 8.896], [0.0, 5.819, 10.264], [3.879, 0.0, 0.684], [5.819, 0.0, 2.053], [5.819, 1.94, 3.421], [3.879, 1.94, 4.79], [3.879, 0.0, 6.159], [5.819, 0.0, 7.527], [5.819, 1.94, 8.896], [3.879, 1.94, 10.264], [3.879, 3.879, 0.684], [5.819, 3.879, 2.053], [5.819, 5.819, 3.421], [3.879, 5.819, 4.79], [3.879, 3.879, 6.159], [5.819, 3.879, 7.527], [5.819, 5.819, 8.896], [3.879, 5.819, 10.264]]}, "structure_after_relaxing": {"cell_A": [[7.758, 0.0, 0.0], [0.0, 7.758, 0.0], [0.0, 0.0, 10.929]], "symbols": ["Si", "Si", "Si", "Si", "Si", "Si", "Si", "Si", "Si", "Si", "Ge", "Si", "Si", "Si", "Ge", "Si", "Si", "Si", "Si", "Si", "Si", "Si", "Si", "Ge", "Ge", "Si", "Si", "Si", "Ge", "Ge", "Ge", "Si"], "positions_A": [[0.001, 0.009, 0.693], [1.932, 0.023, 2.035], [1.933, 1.929, 3.409], [0.003, 1.932, 4.771], [-0.003, 0.007, 6.137], [1.932, 0.02, 7.483], [1.907, 1.932, 8.857], [-0.0, 1.931, 10.25], [-0.004, 3.869, 0.689], [1.913, 3.855, 2.059], [1.93, 5.829, 3.416], [-0.02, 5.827, 4.801], [0.021, 3.874, 6.118], [1.912, 3.859, 7.508], [1.932, 5.826, 8.881], [0.004, 5.826, 10.297], [3.878, -0.013, 0.712], [5.826, -0.0, 2.055], [5.826, 1.932, 3.415], [3.877, 1.913, 4.746], [3.882, 0.012, 6.141], [5.827, 0.025, 7.489], [5.85, 1.909, 8.879], [3.878, 1.909, 10.222], [3.883, 3.892, 0.709], [5.846, 3.878, 2.08], [5.83, 5.825, 3.422], [3.9, 5.846, 4.777], [3.858, 3.87, 6.122], [5.848, 3.856, 7.516], [5.825, 5.854, 8.905], [3.874, 5.845, 10.273]]}}, "superlattice_before_relaxing": {"cell_A": [[7.758, 0.0, 0.0], [0.0, 7.758, 0.0], [0.0, 0.0, 32.564]], "symbols": ["Si", "Si", "Si", "Si", "Si", "Si", "Si", "Si", "Si", "Si", "Si", "Si", "Si", "Si", "Si", "Si", "Si", "Si", "Si", "Si", "Si", "Si", "Si", "Si", "Si", "Si", "Si", "Si", "Si", "Si", "Si", "Si", "Si", "Si", "Si", "Si", "Si", "Si", "Si", "Si", "Si", "Si", "Si", "Si", "Si", "Si", "Si", "Si", "Si", "Si", "Si", "Si", "Si", "Si", "Si", "Si", "Si", "Si", "Ge", "Si", "Si", "Si", "Ge", "Si", "Si", "Si", "Si", "Si", "Si", "Si", "Si", "Ge", "Ge", "Si", "Si", "Si", "Ge", "Ge", "Ge", "Si", "Si", "Si", "Si", "Si", "Si", "Si", "Ge", "Si", "Si", "Si", "Si", "Si", "Ge", "Si", "Si", "Si"], "positions_A": [[0.0, 0.0, 0.674], [1.94, 0.0, 2.021], [1.94, 1.94, 3.369], [0.0, 1.94, 4.716], [0.0, 0.0, 6.064], [1.94, 0.0, 7.411], [1.94, 1.94, 8.759], [0.0, 1.94, 10.106], [0.0, 0.0, 11.454], [1.94, 0.0, 12.801], [1.94, 1.94, 14.149], [0.0, 1.94, 15.497], [0.0, 3.879, 0.674], [1.94, 3.879, 2.021], [1.94, 5.819, 3.369], [0.0, 5.819, 4.716], [0.0, 3.879, 6.064], [1.94, 3.879, 7.411], [1.94, 5.819, 8.759], [0.0, 5.819, 10.106], [0.0, 3.879, 11.454], [1.94, 3.879, 12.801], [1.94, 5.819, 14.149], [0.0, 5.819, 15.497], [3.879, 0.0, 0.674], [5.819, 0.0, 2.021], [5.819, 1.94, 3.369], [3.879, 1.94, 4.716], [3.879, 0.0, 6.064], [5.819, 0.0, 7.411], [5.819, 1.94, 8.759], [3.879, 1.94, 10.106], [3.879, 0.0, 11.454], [5.819, 0.0, 12.801], [5.819, 1.94, 14.149], [3.879, 1.94, 15.497], [3.879, 3.879, 0.674], [5.819, 3.879, 2.021], [5.819, 5.819, 3.369], [3.879, 5.819, 4.716], [3.879, 3.879, 6.064], [5.819, 3.879, 7.411], [5.819, 5.819, 8.759], [3.879, 5.819, 10.106], [3.879, 3.879, 11.454], [5.819, 3.879, 12.801], [5.819, 5.819, 14.149], [3.879, 5.819, 15.497], [0.001, 0.009, 16.864], [1.932, 0.023, 18.205], [1.933, 1.929, 19.58], [0.003, 1.932, 20.941], [7.756, 0.007, 22.308], [1.932, 0.02, 23.654], [1.907, 1.932, 25.028], [7.758, 1.931, 26.421], [7.755, 3.869, 16.86], [1.913, 3.855, 18.23], [1.93, 5.829, 19.586], [7.739, 5.827, 20.972], [0.021, 3.874, 22.289], [1.912, 3.859, 23.679], [1.932, 5.826, 25.051], [0.004, 5.826, 26.467], [3.878, 7.745, 16.883], [5.826, 7.758, 18.225], [5.826, 1.932, 19.585], [3.877, 1.913, 20.916], [3.882, 0.012, 22.312], [5.827, 0.025, 23.659], [5.85, 1.909, 25.05], [3.878, 1.909, 26.392], [3.883, 3.892, 16.879], [5.846, 3.878, 18.25], [5.83, 5.825, 19.592], [3.9, 5.846, 20.947], [3.858, 3.87, 22.292], [5.848, 3.856, 23.687], [5.825, 5.854, 25.075], [3.874, 5.845, 26.443], [0.001, 0.009, 27.793], [1.932, 0.023, 29.134], [1.933, 1.929, 30.509], [0.003, 1.932, 31.87], [7.755, 3.869, 27.789], [1.913, 3.855, 29.159], [1.93, 5.829, 30.515], [7.739, 5.827, 31.901], [3.878, 7.745, 27.812], [5.826, 7.758, 29.154], [5.826, 1.932, 30.514], [3.877, 1.913, 31.845], [3.883, 3.892, 27.808], [5.846, 3.878, 29.179], [5.83, 5.825, 30.522], [3.9, 5.846, 31.877]]}, "superlattice_after_relaxing": {"cell_A": [[7.758, 0.0, 0.0], [0.0, 7.758, 0.0], [0.0, 0.0, 32.564]], "symbols": ["Si", "Si", "Si", "Si", "Si", "Si", "Si", "Si", "Si", "Si", "Si", "Si", "Si", "Si", "Si", "Si", "Si", "Si", "Si", "Si", "Si", "Si", "Si", "Si", "Si", "Si", "Si", "Si", "Si", "Si", "Si", "Si", "Si", "Si", "Si", "Si", "Si", "Si", "Si", "Si", "Si", "Si", "Si", "Si", "Si", "Si", "Si", "Si", "Si", "Si", "Si", "Si", "Si", "Si", "Si", "Si", "Si", "Si", "Ge", "Si", "Si", "Si", "Ge", "Si", "Si", "Si", "Si", "Si", "Si", "Si", "Si", "Ge", "Ge", "Si", "Si", "Si", "Ge", "Ge", "Ge", "Si", "Si", "Si", "Si", "Si", "Si", "Si", "Ge", "Si", "Si", "Si", "Si", "Si", "Ge", "Si", "Si", "Si"], "positions_A": [[-0.005, 0.004, 0.676], [1.942, 0.0, 2.012], [1.941, 1.94, 3.361], [0.002, 1.939, 4.713], [0.001, -0.001, 6.062], [1.939, -0.0, 7.411], [1.94, 1.94, 8.759], [0.0, 1.941, 10.108], [0.001, -0.001, 11.452], [1.936, 0.0, 12.805], [1.937, 1.937, 14.158], [-0.006, 1.942, 15.506], [-0.005, 3.874, 0.668], [1.942, 3.879, 2.008], [1.941, 5.818, 3.36], [0.0, 5.819, 4.71], [0.001, 3.88, 6.061], [1.939, 3.88, 7.411], [1.94, 5.819, 8.759], [0.0, 5.818, 10.107], [0.001, 3.88, 11.458], [1.94, 3.879, 12.81], [1.936, 5.822, 14.158], [-0.001, 5.817, 15.513], [3.884, 0.002, 0.661], [5.816, 0.005, 2.021], [5.817, 1.94, 3.371], [3.877, 1.94, 4.715], [3.878, -0.001, 6.062], [5.819, 0.0, 7.41], [5.818, 1.94, 8.759], [3.879, 1.94, 10.109], [3.878, -0.0, 11.458], [5.822, -0.001, 12.801], [5.822, 1.937, 14.147], [3.886, 1.918, 15.488], [3.884, 3.876, 0.663], [5.816, 3.873, 2.017], [5.818, 5.818, 3.362], [3.879, 5.818, 4.712], [3.878, 3.88, 6.062], [5.819, 3.879, 7.41], [5.818, 5.819, 8.759], [3.879, 5.819, 10.108], [3.878, 3.88, 11.459], [5.819, 3.881, 12.806], [5.823, 5.822, 14.156], [3.88, 5.842, 15.495], [-0.006, 0.004, 16.852], [1.935, 0.022, 18.185], [1.933, 1.926, 19.569], [0.004, 1.932, 20.935], [7.756, 0.007, 22.304], [1.931, 0.021, 23.652], [1.906, 1.931, 25.028], [7.759, 1.929, 26.424], [7.754, 3.876, 16.866], [1.916, 3.857, 18.225], [1.933, 5.833, 19.579], [7.739, 5.827, 20.966], [0.022, 3.873, 22.284], [1.911, 3.859, 23.678], [1.931, 5.827, 25.053], [0.005, 5.828, 26.474], [3.886, 7.761, 16.859], [5.824, 7.757, 18.217], [5.826, 1.931, 19.579], [3.876, 1.911, 20.91], [3.882, 0.013, 22.31], [5.828, 0.026, 23.658], [5.851, 1.907, 25.051], [3.878, 1.908, 26.394], [3.884, 3.877, 16.866], [5.844, 3.88, 18.249], [5.827, 5.827, 19.589], [3.9, 5.848, 20.945], [3.856, 3.869, 22.289], [5.849, 3.855, 23.685], [5.826, 5.855, 25.077], [3.873, 5.847, 26.447], [0.002, 0.01, 27.805], [1.934, 0.025, 29.152], [1.936, 1.937, 30.527], [-0.002, 1.934, 31.88], [7.755, 3.867, 27.792], [1.911, 3.852, 29.163], [1.931, 5.82, 30.526], [7.733, 5.823, 31.905], [3.876, 7.746, 27.82], [5.824, 7.759, 29.163], [5.823, 1.935, 30.524], [3.881, 1.939, 31.87], [3.882, 3.891, 27.812], [5.847, 3.876, 29.183], [5.828, 5.822, 30.524], [3.904, 5.818, 31.887]]}, "run_times": ["r²SCAN+rVV10 relaxation of a strained layer in VASP, 2 runs (4 to 32 atoms): 111 to 871 s each on 16 vCPUs (AMD EPYC, Intel Xeon).", "r²SCAN and HSE06 levels of a strained layer in VASP, 2 runs (4 to 32 atoms): 34 to 1,171 s each on 16 vCPUs (AMD EPYC, Intel Xeon).", "r²SCAN levels of a strained layer, without and with spin–orbit coupling, in VASP, 2 runs (4 to 32 atoms): 35 to 585 s each on 16 vCPUs (AMD EPYC, Intel Xeon).", "r²SCAN relaxation of the superlattice in VASP (96 atoms): 194 s on 60 vCPUs (Intel Xeon)."]}